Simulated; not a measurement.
{"formula": "NdNiC2", "space_group": "Amm2", "property": "Bader charges", "method": {"name": "r²SCAN, with Bader's analysis of the density", "program": "our DFT code", "known_error": "In our tests on ten compounds of lanthanides with 4f in the core, our DFT code's charge on the lanthanide was 0.03 to 0.08 e higher than VASP's, and no other element's differed by more."}, "notes": ["A Bader charge is not an oxidation state: in a salt it's usually smaller, and in an alloy it also counts how the atoms share the space.", "Our own script averages the atoms' charges, and gives any maximum of the density on a bond between two like atoms of a non-metal or metalloid to those atoms.", "Electrons between the atoms, as in an electride, count as an atom's unless the density has a maximum there.", "The remaining notes are on the crystal's structure and ground state.", "Nd is calculated as trivalent, with its 4f electrons held in the core, so their moment and levels are left out. Its PAW file is pslibrary's, regenerated with an added f projector that was set by agreement with VASP."], "values": {"mean_charges_e": {"Nd": 1.71, "Ni": 0.1, "C": -0.9}, "mean_basin_volumes_Å3": {"Nd": 17.9, "Ni": 13.0, "C": 11.0}}, "structure": {"cell": {"a": 3.856, "b": 4.51, "c": 6.084}, "sites": [["Nd", "2a", 0, 0, 0], ["Ni", "2b", 0.5, 0, 0.3886], ["C", "4e", 0.5, 0.1506, 0.6981]], "relaxed_in": "r²SCAN", "starting_structure": "a calculated one from the Materials Project"}, "ground_state": {"method": "r²SCAN", "program": "our DFT code", "energy_above_hull_meV_per_atom": 0, "magnetic_order_without_4f_moments": "none"}, "run_times": {"this_property": ["Our DFT code, r²SCAN single point with Bader charges (4 atoms, 4,032 k-points): 29 s on 4 vCPUs (AMD EPYC)."]}}